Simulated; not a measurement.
{"formula": "AgSn4Se5", "space_group": "I4/m", "property": "orbital make-up of the electronic states", "method": {"name": "r²SCAN+rVV10, with Löwdin's projections of the states", "program": "our DFT code", "known_error": "In our tests on 61 crystals, our DFT code and VASP agreed within 0.05 eV on a centre and 1 point on a share nine times in ten, but another choice of orbitals often changes a share by 10 to 60% of itself, and typically moves a centre by 0.1 eV, or by 0.3 for an early metal's d and 0.7 for a metal's p."}, "notes": ["Our DFT code projects the states on free atoms' orbitals, made orthogonal by Löwdin's method, and our own script averages over energy, so counts and shares are approximate.", "A shell's centre is the mean energy of the middle 80% of its filled states, over all its element's atoms, and its marks are the means around their 10% and 90% points. Its count includes its share of the bonds, so a formally empty shell has one too.", "Energies are from the Fermi level, and states are counted down to −12 eV, or −17 for Sn 5s, Sn 5p and Se 4p. A shell may have gaps between its marks, so its centre is a mean and needn't be a level. Weight in a distant band can pull a mark far out, and the centre too.", "Densities of states are of both spins, and are converged to about 5%, except beside narrow peaks and in dips. Those at the Fermi level are averaged over about 0.1 eV, so beside a steep edge they take in its tail.", "The rest of the states lies in shells that aren't named, such as most elements' outer s, or in no orbital, as between the atoms. Most metals' empty p shells aren't projected on, so their neighbours' counts and shares take in part of that weight.", "These states are calculated without spin–orbit coupling, which would split Se 4p and Sn 5p."], "structure": {"cell": {"a": 9.29, "c": 5.826}, "sites": [["Ag", "2a", 0, 0, 0], ["Sn", "8h", 0.2017, 0.4051, 0], ["Se", "2b", 0, 0, 0.5], ["Se", "8h", 0.0966, 0.7021, 0]], "relaxed_in": "r²SCAN+rVV10", "starting_structure": "a calculated one from the Alexandria database"}, "values": {"filled_shells": {"Ag 4d": {"electrons_per_atom": 9.9, "centre_eV": -3.73, "lower_mark_eV": -4.6, "upper_mark_eV": -2.4}, "Sn 5s": {"electrons_per_atom": 1.8, "centre_eV": -6.1, "lower_mark_eV": -9.5, "upper_mark_eV": -0.8}, "Sn 5p": {"electrons_per_atom": 1.8, "centre_eV": null, "lower_mark_eV": null, "upper_mark_eV": -1.2}, "Se 4p": {"electrons_per_atom": 4.5, "centre_eV": -3.27, "lower_mark_eV": -6.5, "upper_mark_eV": -1.0}}, "states_at_the_fermi_level_per_eV_per_atom": 0.29, "mean_states_per_eV_per_atom_in_ranges_from_the_fermi_level": {"−1.5 to 0 eV": 0.42, "−0.3 to 0 eV": 0.42, "0 to 0.3 eV": 0.2, "0 to 1.5 eV": 0.13}, "shares_at_the_fermi_level_percent": {"Se 4p": 49, "Sn 5s": 25, "Sn 5p": 17, "Ag 4d": 3, "the rest": 5}, "states_at_the_fermi_level_per_eV_per_atom_of_its_element": {"Ag 4d": 0.092, "Sn 5s": 0.18, "Sn 5p": 0.12, "Se 4p": 0.29}}, "ground_state": {"method": "r²SCAN+rVV10", "program": "our DFT code", "energy_above_hull_meV_per_atom": 35, "magnetic_order": "none"}, "notes_on_the_results": {"notes": ["Part of Sn 5p lies far down, among the s bands, which pull its lower mark down to −13.4 eV, and can pull its centre too, which comes out at −4.68 eV, so neither is given as a value.", "Within 1.5 eV of the Fermi level the density of states, per eV and atom and averaged over about 0.1 eV, is highest (0.53) at −0.35 eV. Within 1.5 eV of the Fermi level it is lowest (0.008) at +0.80 eV."]}, "run_times": {"this_property": ["Our DFT code, r²SCAN+rVV10 single point with density of states (10 atoms, 7×7×7 k-mesh, 13×13×13 k-mesh for the density of states): 23 s on 16 vCPUs (AMD EPYC)."]}}